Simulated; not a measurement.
{"formula": "Rb2Li14Pb3O14", "space_group": "Immm", "property": "point defect", "of": {"defect": "Mg on Li's site", "site": ["Li", "4g", 0, 0.3421, 0]}, "method": {"name": "HSE06 supercell at one k-point, with the atoms held where r²SCAN left them after a search in PBEsol, and corrected for its size", "program": "VASP 6.6.1, with our DFT code for the band gap and the permittivities, and pydefect 0.10.1 for the correction"}, "notes": ["Charges from +1 to −1 were calculated, in a supercell of 132 atoms whose images lie 10.8 Å apart. There, at one mean-value k-point, away from Γ, VASP relaxed twelve defect structures with PBEsol, and then, with r²SCAN, the best at each charge that the defect held. A relaxation stops, often at its first step in the second functional, once it is predicted to gain under 4 meV more in the first or 8 meV in the second, and that gain is counted. One that runs out of steps may have up to 50 meV left. The size correction (after Kumagai and Oba) uses a static permittivity of 8.5 to 14.4 by axis. Of three sites it is on the one that is lowest at a charge of +1, by 0.01 and 0.02 eV in PBEsol. Its other charges were started only there, and on another site its levels may differ.", "Only the nearest neighbours are listed, so longer bonds may be left out.", "In such a compound of Pb, HSE06's gap may be too wide as well as too narrow, and the levels' depths err with it.", "The remaining notes are on the crystal's structure and ground state.", "The gap in r²SCAN is typically 20 to 30% too narrow, by our tests."], "caution": "Some of these results are doubtful; see the notes after them.", "values": {"host_band_gap_eV": 3.42, "stable_charges": [1, 0], "further_charges_may_be_stable": true, "transition_levels": [{"charges": "+1/0", "above_valence_band_eV": null, "below_conduction_band_eV": null}]}, "structure": {"cell": {"a": 7.27, "b": 7.958, "c": 12.837}, "sites": [["Rb", "4e", 0.2671, 0, 0], ["Li", "4g", 0, 0.3421, 0], ["Li", "8l", 0, 0.3547, 0.2688], ["Li", "16o", 0.2273, 0.344, 0.1345], ["Pb", "2c", 0.5, 0.5, 0], ["Pb", "4i", 0, 0, 0.228], ["O", "4f", 0.2048, 0.5, 0], ["O", "8l", 0, 0.187, 0.3728], ["O", "8l", 0, 0.2184, 0.1289], ["O", "8m", 0.2915, 0, 0.2497]], "relaxed_in": "r²SCAN", "starting_structure": "a calculated one from the Materials Project"}, "ground_state": {"method": "r²SCAN", "program": "our DFT code", "energy_above_hull_meV_per_atom": 0, "magnetic_order": "none"}, "notes_on_the_results": {"notes": ["VASP then ran HSE06 on two of the defect's structures and on the perfect cell, with the atoms held. Those are the states that were stable in r²SCAN or might become so, and the hybrid hasn't tested any other charge. The valence-band top is the perfect cell's highest level, moved by r²SCAN's step from its k-point to the true top, and the gap of 3.4 eV is HSE06's by our DFT code. These values leave out spin–orbit coupling, which widens the ground state's gap by 0.02 eV.", "As the Fermi level rises through the gap, the defect's charge goes from +1 to 0. (+1/0) isn't settled: at a charge of 0, the study in r²SCAN, with self-interaction taken out, traps its electron, and the hybrid binds it less than that study does, and by under 0.6 eV if at all, on a structure from that study. It isn't known whether the defect can turn negative.", "Counting from the valence-band top, the study from r²SCAN's energies, in the same gap, has (+1/0) at 2.56 eV. That study's energy at a charge of 0 isn't plain r²SCAN's, whose self-interaction tends to spread a carrier. The trapped electron's energy is taken from its orbital, as calculated in the same structure without that carrier. Not all of that study's levels are settled.", "At a charge of +1, it has 4 O at 1.93 Å, where Li had 4 O at 1.94 Å.", "With self-interaction taken out, the study in r²SCAN traps an electron 0.86 eV from the conduction-band bottom, at a charge of 0. Methods can differ by half an eV or more on such a carrier, even on one structure.", "At a charge of −1 the extra electrons spread widely from each of the search's usual starting structures that settled in PBEsol, whose conduction band lies too low. So four distorted starting structures were relaxed again at a k-point where that band lies 0.26 eV higher. None gave a settled structure with those electrons localised in the gap. A DX centre isn't ruled out.", "These further numbers aren't settled. A state at a charge of 0 isn't counted, since a carrier is bound less than in r²SCAN with its self-interaction taken out. If it is counted, then by HSE06's own states, at +1 and 0, (+1/0) lies 0.08 eV below the conduction-band bottom.", "No starting structure put a second electron into the first one's distortion, so a state with two may lie lower than any here, which would deepen its level or add one."], "on_the_method": {"known_error": "Twenty donors' levels were 0.13 eV from measured ones on average, but the eight deeper than 0.1 eV were 0.3 off and the worst 1.2."}}, "run_times": {"this_property": ["Our DFT code, r²SCAN single point (33 atoms, 32 k-points): 19 s on 4 vCPUs (AMD EPYC).", "Our DFT code, HSE06 single point with band energies (33 atoms, 32 k-points, bands at 2 k-points): 2.3 min on 16 vCPUs (AMD EPYC).", "Our DFT code, r²SCAN single point with band energies (33 atoms, 4×4×4 k-mesh, bands at 4 k-points): 7 s on 16 vCPUs (AMD EPYC).", "Our DFT code, r²SCAN DFPT Γ-point phonons, permittivity and Born charges with their ground state (33 atoms, 48 k-points, further k-points of its own for the field's response): 89 s on 16 vCPUs (AMD EPYC).", "pydefect, finite-size charge corrections, 19 runs: 2 to 5 s each on 4 vCPUs (AMD EPYC), summing to 55 s.", "Its runs, timed or not, include those on the perfect crystal, and the semilocal search for the defect's structures."]}}